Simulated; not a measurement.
{"formula": "Na2MnSiO4(CO3)", "space_group": "P2_1/m", "property": "effective masses", "method": {"name": "r²SCAN+U without spin–orbit coupling or phonons, as the bare bands' conductivity masses, averaged over each edge's carriers at 300 K", "program": "The DFT code and BoltzTraP2 26.3.1"}, "notes": ["A carrier's mass is the harmonic mean over directions.", "The distance to the next band is the least at one k-point, among the states within 0.1 eV of the edge.", "The masses are averaged over magnetic domains.", "The moments are held in their order, which a real crystal may have lost at 300 K. Another order, even of nearly the same energy, can halve or double a heavy mass.", "Values are capped at 50 mₑ. A heavier mass is only rough, and the interpolation's noise can make it far too light.", "These masses can depend strongly on the U, and with the same U two codes differed by a quarter in one of our tests. Real carriers in such a crystal may hop as small polarons, which are left out.", "The remaining notes are on the crystal's structure and ground state.", "In our tests on oxides, the gap in r²SCAN with a U missed measured ones by 0.5 eV on average, and was about as often too wide as too narrow.", "r²SCAN+U can choose the wrong magnetic order, or give one to a crystal that really has none."], "caution": "Some of these results are doubtful; see the notes after them.", "values": {"electron_mass_mₑ": "over 50", "electron_masses_by_direction_mₑ": {"along b": "over 50", "at 6° from the normal to the bc plane": "over 50", "at 6° from c": "over 50"}, "electron_density_of_states_mass_mₑ": 26, "effective_density_of_conduction_states_at_300_K_per_cm3": 3.3e+21, "distance_to_the_next_conduction_band_of_its_spin_eV": 0.02, "hole_mass_mₑ": 4.1, "hole_masses_by_direction_mₑ": {"along b": 1.5, "along a": 20, "normal to the ab plane": "over 50"}, "hole_density_of_states_mass_mₑ": 7.4, "effective_density_of_valence_states_at_300_K_per_cm3": 5.1e+20, "distance_to_the_next_valence_band_of_its_spin_eV": 0.07}, "structure": {"cell": {"a": 5.12, "b": 6.363, "c": 8.881, "beta": 92.05}, "sites": [["Na", "4f", 0.2411, 0.0146, 0.2593], ["Mn", "2e", 0.2071, 0.25, 0.8475], ["Si", "2e", 0.7146, 0.25, 0.071], ["C", "2e", 0.2799, 0.25, 0.5809], ["O", "2e", 0.0503, 0.25, 0.6394], ["O", "2e", 0.3199, 0.25, 0.4449], ["O", "2e", 0.3971, 0.25, 0.0325], ["O", "2e", 0.4663, 0.25, 0.6863], ["O", "2e", 0.8665, 0.25, 0.9135], ["O", "4f", 0.2074, 0.5454, 0.8281]], "relaxed_in": "r²SCAN+U (U = 1.7 eV on Mn)", "starting_structure": "a calculated one from the Materials Project"}, "ground_state": {"method": "r²SCAN+U", "program": "dft", "energy_above_hull_meV_per_atom": 32, "magnetic_order": "antiferromagnetic"}, "notes_on_the_results": {"notes": ["Electrons: 190 mₑ along b, 550 at 6° from the normal to the bc plane and 1300 at 6° from c, with a harmonic mean of 380. Their density-of-states mass, with all bands and valleys, is 25.7 mₑ. At the edge's own wavevector, the next band of its spin lies 0.04 eV higher. Among the states within 0.1 eV of the edge, that vertical distance falls to about 0.02 eV.", "Holes: 1.46 mₑ along b, 20.5 along a and 910 normal to the ab plane, with a harmonic mean of 4.08. Their density-of-states mass, with all bands and valleys, is 7.45 mₑ. At the edge's own wavevector, the next band of its spin lies 0.12 eV lower. Among the states within 0.1 eV of the edge, that vertical distance falls to about 0.07 eV.", "The magnetic cell is twice as large as the crystal's primitive cell. That folds the bands, so the next band can be the same one, brought from another wavevector."], "on_the_method": {"known_error": "We have no test on magnets or on bands as narrow as its electrons' and holes', whose masses depend strongly on the functional and the U, and whose real carriers often hop as small polarons."}}, "run_times": {"this_property": ["r²SCAN+U single point with band energies, 5 runs (48 atoms, 72 k-points, spin-polarised): from 1.7 min (bands at 50 k-points) to 7.6 min (bands at 272 k-points) on 16 vCPUs (Intel Xeon), summing to 24 min.", "BoltzTraP2, band interpolation and Boltzmann transport (48 atoms, 18 bands, 587 irreducible k-points): 7 s on 4 vCPUs (AMD EPYC).", "Together these used 6.4 vCPU-hours."]}}